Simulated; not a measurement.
{"formula": "Y3Ir8Cu", "space_group": "R3m", "property": "orbital make-up of the electronic states", "method": {"name": "r²SCAN, with Löwdin's projections of the states", "program": "our DFT code", "known_error": "In our tests on 61 crystals, our DFT code and VASP agreed within 0.05 eV on a centre and 1 point on a share nine times in ten, but another choice of orbitals often changes a share by 10 to 60% of itself, and typically moves a centre by 0.1 eV, or by 0.3 for an early metal's d and 0.7 for a metal's p."}, "notes": ["Our DFT code projects the states on free atoms' orbitals, made orthogonal by Löwdin's method, and our own script averages over energy, so counts and shares are approximate.", "A shell's centre is the mean energy of the middle 80% of its filled states, over all its element's atoms, and its marks are the means around their 10% and 90% points. Its count includes its share of the bonds, so a formally empty shell has one too.", "Energies are from the Fermi level, and states are counted down to −12 eV, or −17 for Y 4d. A shell may have gaps between its marks, so its centre is a mean and needn't be a level. Weight in a distant band can pull a mark far out, and the centre too.", "Densities of states are of both spins, and are converged to about 5%, except beside narrow peaks and in dips. Those at the Fermi level are averaged over about 0.1 eV, so beside a steep edge they take in its tail.", "The rest of the states lies in shells that aren't named, such as most elements' outer s, or in no orbital, as between the atoms. Most metals' empty p shells aren't projected on, so their neighbours' counts and shares take in part of that weight.", "The d shell of Y is wide enough to take in part of the neighbours' states, so its weight in the filled states and at the Fermi level can be too high.", "These states are calculated without spin–orbit coupling, which would split Ir 5d."], "values": {"filled_shells": {"Y 4d": {"electrons_per_atom": 2.1, "centre_eV": -2.98, "lower_mark_eV": -5.6, "upper_mark_eV": -0.9}, "Ir 5d": {"electrons_per_atom": 8.0, "centre_eV": -3.01, "lower_mark_eV": -5.4, "upper_mark_eV": -0.6}, "Cu 3d": {"electrons_per_atom": 9.8, "centre_eV": -2.27, "lower_mark_eV": -3.4, "upper_mark_eV": -1.3}}, "states_at_the_fermi_level_per_eV_per_atom": 0.82, "mean_states_per_eV_per_atom_in_ranges_from_the_fermi_level": {"−1.5 to 0 eV": 1.14, "−0.3 to 0 eV": 0.98, "0 to 0.3 eV": 0.64, "0 to 1.5 eV": 0.64}, "shares_at_the_fermi_level_percent": {"Ir 5d": 87, "Y 4d": 7, "Cu 3d": 1, "the rest": 5}, "states_at_the_fermi_level_per_eV_per_atom_of_its_element": {"Y 4d": 0.22, "Ir 5d": 1.07, "Cu 3d": 0.13}}, "structure": {"cell": {"a": 5.285, "c": 25.843}, "sites": [["Y", "3a", 0, 0, 0], ["Y", "3a", 0, 0, 0.1295], ["Y", "3a", 0, 0, 0.5146], ["Ir", "3a", 0, 0, 0.3164], ["Ir", "3a", 0, 0, 0.817], ["Ir", "9b", 0.1666, 0.8334, 0.4], ["Ir", "9b", 0.1666, 0.8334, 0.9012], ["Cu", "3a", 0, 0, 0.6448]], "relaxed_in": "r²SCAN", "starting_structure": "a calculated one from the Alexandria database"}, "ground_state": {"method": "r²SCAN", "program": "our DFT code", "energy_above_hull_meV_per_atom": 75, "magnetic_order": "none"}, "notes_on_the_results": {"notes": ["Within 1.5 eV of the Fermi level the density of states, per eV and atom and averaged over about 0.1 eV, is highest (1.63) at −0.70 eV. Within 1.5 eV of the Fermi level it is lowest (0.43) at the upper end of that range."]}, "run_times": {"this_property": ["Our DFT code, r²SCAN single point with density of states (12 atoms, 8×8×8 k-mesh, 15×15×15 k-mesh for the density of states): 2.4 min on 16 vCPUs (Intel Xeon)."]}}